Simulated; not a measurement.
{"formula": "SrPt6B4", "space_group": "P-3m1", "property": "electric field gradients and quadrupole couplings", "method": {"name": "r²SCAN", "program": "dft", "known_error": "These runs use's own PAW data, which differ from the ground state's."}, "notes": ["The gradients are for atoms at rest. Vzz is the tensor's principal value of largest size. A coupling is the size of eQVzz/h, for the isotope's tabulated quadrupole moment Q (Stone, IAEA, INDC(NDS)-0833, 2021). A site's number counts its element's sites in the structure's order.", "Spin–orbit coupling is left out, which can move the gradients at and beside Pt. In our tests it moved some heavy elements' by next to nothing, and Bi's in Bi₂Se₃ by over half.", "We haven't compared a gradient at Pt with measurement, so the known error doesn't cover it."], "caution": "Some of these results are doubtful; see the notes after them.", "values": {"sites": {"Sr": {"Vzz_1e21_V_per_m2": 6.83, "asymmetry": 0.0, "isotope": "87Sr", "quadrupole_coupling_size_MHz": 50.4, "highest_NQR_line_MHz": 8.39}, "Pt": {"Vzz_1e21_V_per_m2": 26.9, "asymmetry": 0.21, "Vzz_axis": "at right angles to c"}, "B1": {"Vzz_1e21_V_per_m2": 0.2, "asymmetry": 0.0, "isotope": "11B", "quadrupole_coupling_size_MHz": 0.2, "highest_NQR_line_MHz": 0.1}, "B2": {"Vzz_1e21_V_per_m2": 0.27, "asymmetry": 0.0, "isotope": "11B", "quadrupole_coupling_size_MHz": 0.27, "highest_NQR_line_MHz": 0.135}}}, "structure": {"cell": {"a": 6.152, "c": 5.277}, "sites": [["Sr", "1a", 0, 0, 0], ["Pt", "6i", 0.4822, 0.5178, 0.2509], ["B", "2d", "1/3", "2/3", 0.573], ["B", "2d", "1/3", "2/3", 0.9248]], "relaxed_in": "r²SCAN", "starting_structure": "a calculated one from the Materials Project"}, "ground_state": {"method": "r²SCAN", "program": "dft", "energy_above_hull_meV_per_atom": 35, "magnetic_order": "none"}, "notes_on_the_results": {"notes": ["By Löwdin's projections in the DFT code, Pt's d orbitals hold 8.85 electrons, and dxy + dx²−y² − (dxz + dyz)/2 − dz² is −0.45, with z along the axis of Vzz. These counts move charge from anions to cations, so they compare only between sites with like neighbours, and to about 0.03 electron. A positive imbalance makes Vzz more positive, but uneven p orbitals, which aren't counted, often outweigh it.", "The gradient at Pt is what is left of large parts that cancel.", "At Sr, B1 and B2, a coarser mesh of k-points may change the gradient by up to a quarter, or by 0.04 × 10²¹ V/m² where it is small."]}, "run_times": {"this_property": ["r²SCAN single point with electric field gradients (11 atoms, 1,296 k-points): 26 s on 4 vCPUs (Intel Xeon).", "r²SCAN single point with electric field gradients on a coarser k-mesh as a check (11 atoms, 640 k-points): 92 s on 4 vCPUs (Intel Xeon).", "r²SCAN single point (11 atoms, 640 k-points): 25 s on 4 vCPUs (AMD EPYC).", "Together these used 9.5 vCPU-minutes."]}}